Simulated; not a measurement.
{"formula": "La2Si3O9", "space_group": "P6_3/m", "property": "infrared spectrum", "method": {"name": "r²SCAN, from the harmonic vibrations at Γ and the Born charges", "program": "dft", "known_error": "In our tests of r²SCAN on 200 measured infrared and Raman lines of 41 crystals, half of the frequencies were within 1.6% and nine in ten within 7%, soft ones worst, but no intensity was compared with a measurement."}, "notes": ["By symmetry, the optical modes are 8Ag + 6E1g + 8E2g, seen in Raman spectra alone; 5Au + 7E1u, seen in infrared spectra alone; and 6Bg + 8Bu + 6E2u, seen in neither.", "Only a few kinds of bond are examined in naming a mode's motion, so it may also stretch others.", "The lines are at their harmonic, transverse frequencies. Stability away from Γ wasn't calculated. Intensities are areas, averaged over directions and for a mole of the formula as it's written. A relative one has the largest as 100, and is null where symmetry forbids the line. Brackets give the direction of the field that is absorbed. Only the main shares of the kinetic energy are given.", "The remaining notes are on the crystal's structure and ground state.", "The gap in r²SCAN is typically 20 to 30% too narrow, by our tests."], "caution": "The crystal's structure or ground state is in some doubt; see the notes after the results.", "values": {"infrared_active_lines": 12, "strongest_line_cm-1": 936, "its_intensity_km_per_mol": 3269, "total_intensity_km_per_mol": 11584, "highest_polar_longitudinal_frequency_cm-1": 1088, "lines": [{"frequency_cm-1": 71, "symmetry": "E2u", "relative_intensity": null, "raman_active": false, "kinetic_energy": "La 82%, O 18%"}, {"frequency_cm-1": 78, "symmetry": "Ag", "relative_intensity": null, "raman_active": true, "kinetic_energy": "La 71%, O 18%"}, {"frequency_cm-1": 91, "symmetry": "Bg", "relative_intensity": null, "raman_active": false, "kinetic_energy": "La 87%"}, {"frequency_cm-1": 115, "symmetry": "E1g", "relative_intensity": null, "raman_active": true, "kinetic_energy": "O 58%, La 37%"}, {"frequency_cm-1": 130, "symmetry": "E2g", "relative_intensity": null, "raman_active": true, "kinetic_energy": "O 53%, Si 34%", "motion": "shifts Si₃O₉ groups"}, {"frequency_cm-1": 143, "symmetry": "E1g", "relative_intensity": null, "raman_active": true, "kinetic_energy": "O 60%, La 36%"}, {"frequency_cm-1": 148, "symmetry": "E2u", "relative_intensity": null, "raman_active": false, "kinetic_energy": "O 86%", "motion": "bends Si₃O₉ groups"}, {"frequency_cm-1": 153, "symmetry": "Au (∥ c)", "relative_intensity": 2, "raman_active": false, "kinetic_energy": "O 83%", "motion": "bends Si₃O₉ groups"}, {"frequency_cm-1": 161, "symmetry": "E1u (⊥ c)", "relative_intensity": 29, "raman_active": false, "kinetic_energy": "La 43%, O 36%, Si 20%"}, {"frequency_cm-1": 164, "symmetry": "E2g", "relative_intensity": null, "raman_active": true, "kinetic_energy": "La 84%"}, {"frequency_cm-1": 171, "symmetry": "Bu", "relative_intensity": null, "raman_active": false, "kinetic_energy": "La 96%"}, {"frequency_cm-1": 171, "symmetry": "Bg", "relative_intensity": null, "raman_active": false, "kinetic_energy": "O 91%", "motion": "bends Si₃O₉ groups"}, {"frequency_cm-1": 186, "symmetry": "E2u", "relative_intensity": null, "raman_active": false, "kinetic_energy": "O 80%, Si 18%", "motion": "turns Si₃O₉ groups"}, {"frequency_cm-1": 196, "symmetry": "Ag", "relative_intensity": null, "raman_active": true, "kinetic_energy": "O 46%, La 29%, Si 25%", "motion": "turns Si₃O₉ groups"}, {"frequency_cm-1": 197, "symmetry": "E1g", "relative_intensity": null, "raman_active": true, "kinetic_energy": "O 67%, La 25%", "motion": "turns Si₃O₉ groups"}, {"frequency_cm-1": 203, "symmetry": "Au (∥ c)", "relative_intensity": 15, "raman_active": false, "kinetic_energy": "O 62%, La 32%"}, {"frequency_cm-1": 218, "symmetry": "Bg", "relative_intensity": null, "raman_active": false, "kinetic_energy": "O 66%, Si 26%", "motion": "shifts Si₃O₉ groups"}, {"frequency_cm-1": 263, "symmetry": "Bu", "relative_intensity": null, "raman_active": false, "kinetic_energy": "Si 54%, O 44%", "motion": "turns Si₃O₉ groups"}, {"frequency_cm-1": 290, "symmetry": "E2g", "relative_intensity": null, "raman_active": true, "kinetic_energy": "O 79%, Si 21%", "motion": "bends Si₃O₉ groups"}, {"frequency_cm-1": 297, "symmetry": "E1u (⊥ c)", "relative_intensity": 0, "raman_active": false, "kinetic_energy": "O 77%, Si 22%", "motion": "bends Si₃O₉ groups"}, {"frequency_cm-1": 299, "symmetry": "Bu", "relative_intensity": null, "raman_active": false, "kinetic_energy": "O 93%", "motion": "bends Si₃O₉ groups"}, {"frequency_cm-1": 311, "symmetry": "Ag", "relative_intensity": null, "raman_active": true, "kinetic_energy": "O 92%", "motion": "bends Si₃O₉ groups"}, {"frequency_cm-1": 332, "symmetry": "Bg", "relative_intensity": null, "raman_active": false, "kinetic_energy": "O 99%", "motion": "bends Si₃O₉ groups"}, {"frequency_cm-1": 346, "symmetry": "E2u", "relative_intensity": null, "raman_active": false, "kinetic_energy": "O 87%", "motion": "bends Si₃O₉ groups"}, {"frequency_cm-1": 361, "symmetry": "E1u (⊥ c)", "relative_intensity": 21, "raman_active": false, "kinetic_energy": "O 99%", "motion": "bends Si₃O₉ groups"}, {"frequency_cm-1": 366, "symmetry": "E1g", "relative_intensity": null, "raman_active": true, "kinetic_energy": "O 90%", "motion": "bends Si₃O₉ groups"}, {"frequency_cm-1": 367, "symmetry": "E2g", "relative_intensity": null, "raman_active": true, "kinetic_energy": "O 99%", "motion": "bends Si₃O₉ groups"}, {"frequency_cm-1": 424, "symmetry": "E1u (⊥ c)", "relative_intensity": 33, "raman_active": false, "kinetic_energy": "O 65%, Si 35%", "motion": "bends Si₃O₉ groups"}, {"frequency_cm-1": 427, "symmetry": "E2g", "relative_intensity": null, "raman_active": true, "kinetic_energy": "O 64%, Si 35%", "motion": "bends Si₃O₉ groups"}, {"frequency_cm-1": 444, "symmetry": "Au (∥ c)", "relative_intensity": 0, "raman_active": false, "kinetic_energy": "O 97%", "motion": "bends Si₃O₉ groups"}, {"frequency_cm-1": 452, "symmetry": "E1g", "relative_intensity": null, "raman_active": true, "kinetic_energy": "O 67%, Si 32%", "motion": "bends Si₃O₉ groups"}, {"frequency_cm-1": 456, "symmetry": "E2u", "relative_intensity": null, "raman_active": false, "kinetic_energy": "O 73%, Si 27%", "motion": "bends Si₃O₉ groups"}, {"frequency_cm-1": 478, "symmetry": "Ag", "relative_intensity": null, "raman_active": true, "kinetic_energy": "O 59%, Si 41%", "motion": "bends Si₃O₉ groups"}, {"frequency_cm-1": 516, "symmetry": "Au (∥ c)", "relative_intensity": 2, "raman_active": false, "kinetic_energy": "O 76%, Si 22%", "motion": "bends Si₃O₉ groups"}, {"frequency_cm-1": 519, "symmetry": "Bg", "relative_intensity": null, "raman_active": false, "kinetic_energy": "O 80%, Si 20%", "motion": "bends Si₃O₉ groups"}, {"frequency_cm-1": 534, "symmetry": "Bu", "relative_intensity": null, "raman_active": false, "kinetic_energy": "O 76%, Si 24%", "motion": "bends Si₃O₉ groups"}, {"frequency_cm-1": 561, "symmetry": "Ag", "relative_intensity": null, "raman_active": true, "kinetic_energy": "O 81%, Si 19%", "motion": "bends Si₃O₉ groups"}, {"frequency_cm-1": 565, "symmetry": "Bu", "relative_intensity": null, "raman_active": false, "kinetic_energy": "O 82%, Si 17%", "motion": "bends Si₃O₉ groups"}, {"frequency_cm-1": 610, "symmetry": "Ag", "relative_intensity": null, "raman_active": true, "kinetic_energy": "O 60%, Si 40%", "motion": "stretches Si–O symmetrically"}, {"frequency_cm-1": 611, "symmetry": "Bu", "relative_intensity": null, "raman_active": false, "kinetic_energy": "O 57%, Si 42%", "motion": "stretches Si–O symmetrically"}, {"frequency_cm-1": 738, "symmetry": "E1u (⊥ c)", "relative_intensity": 48, "raman_active": false, "kinetic_energy": "Si 53%, O 47%", "motion": "stretches Si–O"}, {"frequency_cm-1": 741, "symmetry": "E2g", "relative_intensity": null, "raman_active": true, "kinetic_energy": "Si 54%, O 45%", "motion": "stretches Si–O"}, {"frequency_cm-1": 899, "symmetry": "E1u (⊥ c)", "relative_intensity": 36, "raman_active": false, "kinetic_energy": "O 65%, Si 35%", "motion": "stretches Si–O symmetrically"}, {"frequency_cm-1": 914, "symmetry": "E2g", "relative_intensity": null, "raman_active": true, "kinetic_energy": "O 67%, Si 33%", "motion": "stretches Si–O symmetrically"}, {"frequency_cm-1": 934, "symmetry": "E2u", "relative_intensity": null, "raman_active": false, "kinetic_energy": "O 55%, Si 45%", "motion": "stretches Si–O antisymmetrically"}, {"frequency_cm-1": 936, "symmetry": "Au (∥ c)", "relative_intensity": 100, "raman_active": false, "kinetic_energy": "O 54%, Si 46%", "motion": "stretches Si–O antisymmetrically"}, {"frequency_cm-1": 949, "symmetry": "E1g", "relative_intensity": null, "raman_active": true, "kinetic_energy": "O 58%, Si 42%", "motion": "stretches Si–O antisymmetrically"}, {"frequency_cm-1": 959, "symmetry": "Bu", "relative_intensity": null, "raman_active": false, "kinetic_energy": "O 74%, Si 26%", "motion": "stretches Si–O"}, {"frequency_cm-1": 963, "symmetry": "Ag", "relative_intensity": null, "raman_active": true, "kinetic_energy": "O 75%, Si 25%", "motion": "stretches Si–O antisymmetrically"}, {"frequency_cm-1": 995, "symmetry": "Bu", "relative_intensity": null, "raman_active": false, "kinetic_energy": "O 70%, Si 29%", "motion": "stretches Si–O"}, {"frequency_cm-1": 997, "symmetry": "Ag", "relative_intensity": null, "raman_active": true, "kinetic_energy": "O 69%, Si 31%", "motion": "stretches Si–O"}, {"frequency_cm-1": 1022, "symmetry": "E2g", "relative_intensity": null, "raman_active": true, "kinetic_energy": "O 83%, Si 17%", "motion": "stretches Si–O"}, {"frequency_cm-1": 1023, "symmetry": "E1u (⊥ c)", "relative_intensity": 66, "raman_active": false, "kinetic_energy": "O 83%, Si 17%", "motion": "stretches Si–O"}, {"frequency_cm-1": 1079, "symmetry": "Bg", "relative_intensity": null, "raman_active": false, "kinetic_energy": "O 57%, Si 43%", "motion": "stretches Si–O antisymmetrically"}]}, "structure": {"cell": {"a": 6.786, "c": 10.161}, "sites": [["La", "4f", "1/3", "2/3", 0.0272], ["Si", "6h", 0.2738, 0.0398, 0.25], ["O", "6h", 0.0338, 0.7938, 0.25], ["O", "12i", 0.0419, 0.6362, 0.6175]], "relaxed_in": "r²SCAN", "starting_structure": "a calculated one from the Materials Project"}, "ground_state": {"method": "r²SCAN", "program": "dft", "energy_above_hull_meV_per_atom": 43, "magnetic_order": "none"}, "notes_on_the_results": {"notes": ["The Born charges, as means over directions and each element's atoms, are 4.03 for La, 3.31 for Si and −2.00 for O. A line's dipole needn't follow from the mean Born charges, since their principal values run from −2.93 to −1.18 for O.", "The remaining notes are on the crystal's structure and ground state.", "Learned potentials relaxed some other structures of this formula and put them higher, and DFT didn't calculate them, so one may still be lower."]}, "run_times": {"this_property": ["r²SCAN DFPT Γ-point phonons, permittivity and Born charges with their ground state (28 atoms, 48 k-points, further k-points of its own for the field's response): 55 s on 16 vCPUs (AMD EPYC)."]}}